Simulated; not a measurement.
{"formula": "Cs3Sb2Cl9", "space_group": "P-3m1", "property": "Pockels effect", "method": {"name": "the symmetry of the structure as r²SCAN+rVV10 relaxed it, within 0.03 Å", "program": "dft", "known_error": "It is exact for that structure, but the relaxation can lose a weak distortion, and can't find one that the starting structure's symmetry forbids."}, "notes": ["The values leave out spin–orbit coupling.", "The remaining notes are on the crystal's structure and ground state.", "The gap of a halide in r²SCAN+rVV10 is typically 25 to 35% too narrow, by our tests.", "With spin–orbit coupling a gap in r²SCAN+rVV10 is usually too narrow, so it needn't be nearer the real one than the gap without."], "structure": {"cell": {"a": 7.497, "c": 9.232}, "sites": [["Cs", "1a", 0, 0, 0], ["Cs", "2d", "1/3", "2/3", 0.3311], ["Sb", "2d", "1/3", "2/3", 0.8094], ["Cl", "3e", 0.5, 0, 0], ["Cl", "6i", 0.1714, 0.8286, 0.6611]], "relaxed_in": "r²SCAN+rVV10", "starting_structure": "a measured one from the Crystallography Open Database"}, "values": {"largest_r_pm_per_V": 0.0, "largest_n3r_pm_per_V": 0.0, "largest_n3r_over_the_permittivity_along_the_field_pm_per_V": 0.0}, "ground_state": {"method": "r²SCAN+rVV10", "program": "dft", "energy_above_hull_meV_per_atom": 0, "magnetic_order": "none"}, "notes_on_the_results": {"notes": ["It is zero, since the crystal has an inversion centre.", "The remaining notes are on the crystal's structure and ground state.", "The crystal's relaxation began in space group P321 with 14 atoms in the primitive cell, and ended within 0.03 Å of the higher symmetry of space group P-3m1."]}}